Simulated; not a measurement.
{"material": "amorphous B₇₈H₂₂ at 2.230 g/cm³", "family": "covalent amorphous films", "design": {"base": "B", "second": "H", "second_percent": 22, "third": null, "third_percent": 0, "fourth": null, "fourth_percent": 0, "packing": 102}, "nominal_atomic_percent": {"B": 78.0, "H": 22.0}, "method": "One cell of this glass, which learned potentials quenched from the melt and DFT then relaxed. One cell's values scatter about the glass's. Springs hindered gas molecules from forming while it was hot, and where there is Si they also hinder any O from bonding to C or H. The density is an input. So fast a quench leaves far more dangling bonds than a real film has, and the composition may really crystallise or unmix. VASP then calculated the cells in r²SCAN+rVV10 at one k-point, without spin. A cell counts as relaxed if no force is over 0.15 eV/Å. A learned potential proposes how the ions follow a strain or a field, and directions in which it slides are pinned. That can leave one cell's modulus a fifth too high. The moduli are Voigt's averages, an upper bound. Neighbours are counted within 0.4 Å of the sum of their covalent radii but not across four-membered rings, and their means are over the atoms other than hydrogen. The mean bond length averages each kind of bond's median, and leaves out bonds to hydrogen. The formation energy is from the elements' crystals and molecules, whose runs had their own cutoff and k-meshes, with no correction. The electrons' responses are plain r²SCAN's. The spectrum is of independent electrons on a finer mesh, with the empty bands raised by HSE06's shift. The index is at 633 nm, from ε∞ in a finite field, with that spectrum's dispersion. A defect's absorption can pull a cell's index below √ε∞.", "check_against_measurements": {"summary": "Against measurements on deposited films, at their measured densities, this method's mean error, and its root-mean-square error in a change, were: Young's modulus 15% high and 31% (9 cases, and 4 with no value); index 31% high and 76% (10 cases, and 7 with no value); dielectric constant κ 4% low and 23% (13 cases, and 1 with no value). Over amorphous materials of all sorts, they were 1% high and 2% for 50 bond lengths, and 1% high and 13% for 53 coordination numbers. The index did no better than predicting no change. No formation energy or thermal conductivity was compared.", "properties": {"Young's modulus": {"bar": "missed, with an error in a change of 31%, against a bar of 22% and 143% for predicting no change", "least_change_taken_as_resolved": "37%"}, "dielectric constant κ": {"bar": "missed, with an error in a change of 23%, against a bar of 15% and 40% for predicting no change", "least_change_taken_as_resolved": "27%"}, "mean bond length": {"bar": "missed, with an error in a change of 2.7% among films, against a bar of 2% and 22% for predicting no change", "least_change_taken_as_resolved": "4%"}, "mean coordination number": {"bar": "missed, with an error in a change of 13% (15% among films), against a bar of 10% and 69% for predicting no change", "least_change_taken_as_resolved": "17%"}}, "failed": {"refractive index": "an error in a change of 76%, against a bar of 3.5% and 18% for predicting no change"}}, "caution": "Some of these results are doubtful; see the notes after them.", "atoms_in_the_cell": {"B": 92, "H": 26}, "density_g_per_cm3": 2.23, "youngs_modulus_gpa": 281.865, "mean_coordination": 6.174, "mean_bond_length_angstrom": 1.758, "formation_energy_ev_per_atom": 0.147, "pressure_gpa": 14.824, "bulk_modulus_gpa": 180.22, "shear_modulus_gpa": 113.716, "failures": [], "structure_from_the_learned_potential": {"cubic_cell_side_angstrom": 9.126, "positions_angstrom": {"B": [[6.253, 3.868, 6.734], [1.432, 4.537, 3.944], [0.221, 8.001, 5.432], [6.027, 9.055, 2.248], [8.003, 0.014, 4.887], [2.508, 3.576, 1.259], [7.793, 7.37, 4.795], [4.318, 8.349, 7.378], [4.352, 8.411, 0.016], [3.137, 6.504, 2.169], [3.302, 7.351, 3.681], [2.22, 4.996, 2.29], [2.131, 5.106, 8.005], [5.109, 2.15, 3.754], [7.078, 3.748, 5.287], [6.506, 0.581, 5.874], [2.581, 3.562, 3.046], [5.089, 5.226, 0.447], [5.056, 8.201, 3.532], [5.072, 5.089, 3.736], [5.96, 8.246, 6.883], [5.495, 3.635, 2.996], [3.201, 6.444, 8.026], [4.954, 2.807, 6.665], [2.013, 6.072, 6.562], [8.596, 8.027, 0.148], [1.401, 1.672, 5.148], [6.371, 8.239, 5.113], [1.277, 3.683, 8.992], [2.065, 2.102, 2.226], [2.638, 2.218, 6.107], [6.074, 5.268, 8.063], [0.64, 6.987, 6.788], [3.265, 7.293, 6.586], [2.454, 8.197, 2.26], [3.407, 9.047, 3.669], [4.003, 3.56, 3.92], [4.814, 0.724, 1.196], [3.194, 0.802, 2.24], [6.819, 6.716, 7.526], [5.835, 8.226, 0.729], [8.209, 6.458, 6.299], [5.9, 5.265, 5.342], [3.054, 0.004, 0.753], [4.14, 3.735, 0.525], [2.874, 8.953, 6.595], [4.738, 4.528, 6.689], [4.068, 4.984, 8.207], [5.959, 7.336, 2.197], [4.745, 0.762, 2.96], [1.509, 3.433, 5.446], [2.361, 5.006, 5.282], [0.55, 0.093, 8.612], [2.955, 3.58, 8.546], [6.663, 2.794, 3.914], [4.163, 2.198, 5.183], [1.156, 8.66, 6.959], [6.576, 6.728, 5.834], [6.16, 2.255, 8.1], [3.048, 6.503, 5.144], [8.502, 6.737, 8.047], [5.214, 2.227, 0.503], [4.673, 6.497, 2.969], [6.775, 2.967, 0.508], [5.877, 2.028, 5.32], [3.52, 3.663, 5.716], [6.692, 4.674, 0.484], [0.326, 0.603, 5.837], [1.176, 6.039, 1.505], [4.702, 6.666, 1.17], [6.959, 0.839, 7.559], [7.964, 1.268, 6.136], [7.157, 3.811, 8.171], [0.845, 4.384, 1.347], [4.134, 5.106, 5.126], [1.845, 6.629, 9.079], [2.974, 0.814, 5.178], [1.873, 1.021, 3.666], [1.04, 2.152, 8.39], [3.54, 0.597, 8.093], [6.667, 4.53, 3.845], [6.935, 8.22, 8.562], [4.317, 2.243, 8.173], [3.13, 7.404, 0.708], [0.793, 7.602, 8.317], [1.157, 2.714, 3.768], [2.664, 2.047, 7.757], [0.775, 5.335, 9.087], [2.001, 0.855, 8.879], [5.535, 3.744, 1.381], [8.023, 0.412, 8.85], [8.912, 1.044, 7.464]], "H": [[7.057, 0.461, 2.425], [8.035, 6.845, 3.777], [0.024, 2.726, 3.429], [6.964, 6.743, 2.319], [0.985, 0.299, 3.44], [8.079, 2.393, 5.848], [8.284, 3.838, 7.845], [8.693, 5.588, 8.621], [7.466, 5.346, 1.06], [0.654, 3.702, 6.227], [8.156, 0.445, 3.802], [7.545, 5.088, 3.293], [0.991, 7.682, 4.589], [0.398, 6.625, 2.154], [0.373, 5.061, 3.874], [8.54, 5.358, 6.026], [7.669, 2.556, 1.142], [0.149, 2.273, 7.481], [7.882, 1.048, 0.688], [8.227, 3.95, 5.413], [9.068, 3.869, 1.89], [8.529, 7.764, 1.286], [1.064, 1.824, 1.645], [5.16, 8.124, 4.776], [7.534, 2.213, 3.381], [1.287, 8.24, 2.268]]}}, "structure_relaxed_by_dft": {"cubic_cell_side_angstrom": 9.126, "positions_angstrom": {"B": [[6.288, 3.804, 6.685], [1.493, 4.596, 3.903], [0.331, 8.223, 5.359], [5.975, 9.054, 2.294], [7.975, 9.093, 4.949], [2.52, 3.6, 1.223], [8.019, 7.239, 5.052], [4.223, 8.188, 7.402], [4.272, 8.453, 0.065], [3.205, 6.506, 2.239], [3.445, 7.376, 3.771], [2.242, 5.039, 2.27], [2.293, 5.178, 7.939], [5.081, 2.115, 3.76], [7.22, 3.289, 5.397], [6.456, 0.52, 5.926], [2.635, 3.6, 2.974], [5.118, 5.21, 0.521], [5.083, 8.161, 3.552], [5.195, 5.06, 3.833], [5.901, 8.149, 6.934], [5.542, 3.59, 3.03], [3.321, 6.569, 7.959], [4.903, 2.799, 6.647], [1.953, 6.065, 6.455], [8.489, 7.929, 0.015], [1.313, 1.769, 5.087], [6.459, 8.167, 5.224], [1.409, 3.769, 8.839], [2.037, 2.153, 2.162], [2.579, 2.217, 6.079], [6.05, 5.266, 8.162], [0.537, 6.966, 6.574], [2.833, 7.478, 6.604], [2.464, 8.205, 2.435], [3.32, 9.078, 3.731], [4.026, 3.548, 3.911], [4.739, 0.699, 1.216], [3.123, 0.796, 2.29], [6.838, 6.697, 7.668], [5.746, 8.162, 0.758], [8.082, 6.171, 6.485], [5.826, 5.286, 5.444], [2.979, 0.02, 0.783], [4.193, 3.719, 0.585], [2.867, 9.096, 6.619], [4.806, 4.53, 6.66], [4.181, 5.08, 8.166], [6.033, 7.326, 2.199], [4.706, 0.743, 2.972], [1.483, 3.471, 5.354], [2.437, 4.932, 5.329], [0.493, 0.102, 8.454], [3.097, 3.638, 8.545], [6.67, 2.649, 3.889], [4.1, 2.199, 5.157], [1.135, 8.599, 6.847], [6.596, 6.675, 5.9], [6.114, 2.273, 8.142], [2.994, 6.449, 5.125], [8.607, 6.597, 8.007], [5.214, 2.192, 0.547], [4.75, 6.482, 3.045], [6.806, 2.934, 0.531], [5.781, 1.912, 5.317], [3.541, 3.654, 5.726], [6.732, 4.663, 0.533], [0.247, 0.736, 5.848], [1.368, 6.149, 1.378], [4.717, 6.624, 1.266], [6.908, 0.887, 7.598], [7.846, 1.363, 6.127], [7.114, 3.799, 8.196], [0.951, 4.482, 1.221], [4.135, 5.08, 5.142], [1.909, 6.744, 8.948], [2.904, 0.871, 5.145], [1.755, 1.101, 3.555], [1.041, 2.246, 8.257], [3.519, 0.56, 8.171], [6.784, 4.384, 3.915], [6.807, 8.269, 8.566], [4.31, 2.275, 8.187], [3.015, 7.416, 0.864], [0.75, 7.633, 8.234], [1.105, 2.793, 3.691], [2.71, 2.051, 7.767], [0.865, 5.401, 8.93], [1.934, 0.853, 8.794], [5.577, 3.722, 1.417], [7.967, 0.371, 8.853], [8.754, 1.184, 7.492]], "H": [[7.016, 0.461, 2.387], [8.249, 6.715, 4.021], [9.117, 2.858, 3.327], [7.074, 6.799, 2.355], [0.805, 0.47, 3.308], [8.215, 2.557, 5.737], [8.262, 3.83, 7.92], [8.737, 5.459, 8.628], [7.57, 5.289, 1.079], [0.681, 3.827, 6.157], [8.036, 0.296, 3.822], [7.674, 4.92, 3.358], [1.082, 8.016, 4.479], [0.528, 6.702, 1.967], [0.469, 5.191, 3.851], [8.311, 5.037, 6.356], [7.743, 2.533, 1.121], [8.994, 2.431, 7.7], [7.937, 0.942, 0.746], [8.172, 4.009, 5.124], [0.011, 4.012, 1.742], [8.465, 7.636, 1.15], [1.04, 1.912, 1.536], [5.275, 8.181, 4.778], [7.508, 2.04, 3.339], [1.309, 8.164, 2.502]]}}, "notes_on_the_results": {"known_limit": "A later test found that the cells of amorphous B₇₈H₂₂ at 2.230 g/cm³ (a packing of 102) have partly unmixed. On average, B is 96% of the atoms in a cell's richer half and 60% in the other, where a random mix would give about 84% and 72%. The means over the cells may therefore depend on their size, and needn't be a uniform film's. "}, "run_times": ["melt and quenches on learned NEPs in LAMMPS, and an anneal on PET-MAD-S 1.6, 6 runs (118 atoms): 4,346 to 6,948 s each on 4 vCPUs (AMD EPYC, Intel Xeon).", "r²SCAN+rVV10 relaxation in VASP, 6 runs (118 atoms): 492 to 654 s each on 16 vCPUs (AMD EPYC, Intel Xeon).", "r²SCAN response to a field in VASP, 4 runs (118 atoms): 447 to 1,398 s each on 16 vCPUs (AMD EPYC, Intel Xeon).", "r²SCAN+rVV10 force constants in VASP, 3 runs (118 atoms): 378 to 992 s each on 16 vCPUs (AMD EPYC).", "r²SCAN+rVV10 elastic constants in VASP, 6 runs (118 atoms): 555 to 1,070 s each on 16 vCPUs (AMD EPYC, Intel Xeon).", "HSE06 levels in VASP, 4 runs (118 atoms): 47 to 95 s each on 16 vCPUs (AMD EPYC, Intel Xeon).", "r²SCAN optical spectrum in VASP, 4 runs (118 atoms): 186 to 223 s each on 16 vCPUs (AMD EPYC).", "r²SCAN+rVV10 force constants in VASP, with no result: 471 s on 16 vCPUs (AMD EPYC)."]}